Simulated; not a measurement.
{"formula": "ZnP2", "space_group": "Pna2_1", "property": "effective masses", "method": {"name": "r²SCAN without spin–orbit coupling or phonons, as the bare bands' conductivity masses, averaged over each edge's carriers at 300 K", "program": "The DFT code and BoltzTraP2 26.3.1", "known_error": "In our tests against HSE06 with spin–orbit coupling, r²SCAN's mean masses were 8% off for the electrons of 12 semiconductors and 13% off for the holes of nine, which were mostly too light."}, "notes": ["A carrier's mass is the harmonic mean over directions.", "The distance to the next band is the least at one k-point, among the states within 0.1 eV of the edge.", "Coordinates of k are in the reciprocal axes of the conventional cell.", "The remaining notes are on the crystal's structure and ground state.", "The gap in r²SCAN is typically 20 to 30% too narrow, by our tests."], "structure": {"cell": {"a": 9.228, "b": 5.107, "c": 5.005}, "sites": [["Zn", "4a", 0.1482, 0.0968, 0], ["P", "4a", 0.0035, 0.7416, 0.156], ["P", "4a", 0.1319, 0.4305, 0.3354]], "relaxed_in": "r²SCAN", "starting_structure": "a calculated one from the Alexandria database"}, "values": {"electron_mass_mₑ": 0.56, "electron_masses_by_direction_mₑ": {"along c": 0.45, "along b": 0.55, "along a": 0.78}, "electron_density_of_states_mass_mₑ": 1.4, "effective_density_of_conduction_states_at_300_K_per_cm3": 4e+19, "conduction_bottom_at": "near k = (0.5, 0.1, 0.08)", "distance_to_the_next_conduction_band_eV": 0.0, "hole_mass_mₑ": 0.53, "hole_masses_by_direction_mₑ": {"along a": 0.38, "along c": 0.63, "along b": 0.71}, "hole_density_of_states_mass_mₑ": 1.4, "effective_density_of_valence_states_at_300_K_per_cm3": 4e+19, "valence_top_at": "near k = (0.5, 0.5, 0.49)", "distance_to_the_next_valence_band_eV": 0.0}, "measured": ["Measured on ZnP2 (P21/c): hole mass 4.27 m_e (along a, exciton reflectivity and transmission spectra)."], "ground_state": {"method": "r²SCAN", "program": "dft", "energy_above_hull_meV_per_atom": 0, "magnetic_order": "none"}, "run_times": {"this_property": ["r²SCAN single point with band energies, 2 runs (12 atoms, 48 k-points): 7 s (bands at 2 k-points) and 32 s (bands at 50 k-points) on 4 vCPUs (AMD EPYC).", "r²SCAN single point with band energies, 5 runs (12 atoms, 48 k-points): from 15 s (bands at 276 k-points) to 25 s (bands at 241 k-points) on 16 vCPUs, summing to 94 s.", "BoltzTraP2, band interpolation and Boltzmann transport (12 atoms, 6 bands, 779 irreducible k-points): 26 s on 4 vCPUs (AMD EPYC).", "Together these used 29 vCPU-minutes."]}}